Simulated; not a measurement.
{"formula": "NiTiO3", "space_group": "P1", "property": "refractive index and optical absorption", "method": {"name": "r²SCAN+U by independent particles, moved to HSE06's gap, without excitons, local fields, phonons or spin–orbit coupling", "program": "dft", "known_error": "We have no test on magnets, and in our tests on 54 other crystals with direct gaps over 1.2 eV, it missed the refractive index measured below the gap by 3% on average."}, "notes": ["In a magnet one shift for all transitions is crude, and those within an ion's own shell, which colour many such crystals, are missing.", "The onsets share the error of HSE06's gap. In our tests on 44 magnetic insulators of 3d metals, HSE06 missed the measured gap, mostly an edge of absorption, by 0.7 eV on average, and was usually too wide.", "Coordinates of k are in the reciprocal axes of the conventional cell.", "The remaining notes are on the crystal's structure and ground state.", "In our tests on oxides of divalent Mn or Ni, the gap in r²SCAN with a U was mostly too narrow, by up to 1.8 eV.", "r²SCAN+U can choose the wrong magnetic order, or give one to a crystal that really has none."], "caution": "The crystal's structure or ground state is in some doubt; see the notes after the results.", "structure": {"cell": {"a": 5.451, "b": 8.965, "c": 8.966, "alpha": 68.46, "beta": 84.95, "gamma": 85.05}, "sites": [["Ni", "1a", 0, 0, 0], ["Ni", "1a", 0.0001, 0.2518, 0.2455], ["Ni", "1a", 0.0835, 0.3993, 0.8997], ["Ni", "1a", 0.0905, 0.8975, 0.3956], ["Ni", "1a", 0.4858, 0.7485, 0.2519], ["Ni", "1a", 0.4893, 0.2515, 0.7458], ["Ni", "1a", 0.5897, 0.3985, 0.3972], ["Ni", "1a", 0.9915, 0.7474, 0.7457], ["Ti", "1a", 0.005, 0.5004, 0.5012], ["Ti", "1a", 0.0681, 0.6601, 0.1458], ["Ti", "1a", 0.0774, 0.1449, 0.6452], ["Ti", "1a", 0.4944, 0.496, 0.0044], ["Ti", "1a", 0.4962, 0.0093, 0.4869], ["Ti", "1a", 0.5784, 0.6422, 0.6475], ["Ti", "1a", 0.5837, 0.9023, 0.8933], ["Ti", "1a", 0.6036, 0.1453, 0.1349], ["O", "1a", 0.131, 0.3505, 0.691], ["O", "1a", 0.1367, 0.9592, 0.5976], ["O", "1a", 0.137, 0.842, 0.1994], ["O", "1a", 0.1466, 0.4656, 0.0994], ["O", "1a", 0.2763, 0.5448, 0.3553], ["O", "1a", 0.3014, 0.5994, 0.79], ["O", "1a", 0.3043, 0.0392, 0.8477], ["O", "1a", 0.3153, 0.1017, 0.2915], ["O", "1a", 0.439, 0.1908, 0.5438], ["O", "1a", 0.4465, 0.2949, 0.957], ["O", "1a", 0.446, 0.7031, 0.0336], ["O", "1a", 0.45, 0.7941, 0.4604], ["O", "1a", 0.6271, 0.8592, 0.6963], ["O", "1a", 0.6273, 0.9548, 0.0929], ["O", "1a", 0.6348, 0.3591, 0.1877], ["O", "1a", 0.6373, 0.458, 0.5986], ["O", "1a", 0.7693, 0.5489, 0.8523], ["O", "1a", 0.7798, 0.0472, 0.3519], ["O", "1a", 0.7978, 0.0968, 0.7887], ["O", "1a", 0.8012, 0.5997, 0.2932], ["O", "1a", 0.9344, 0.1996, 0.0493], ["O", "1a", 0.9334, 0.791, 0.9523], ["O", "1a", 0.9392, 0.6882, 0.5479], ["O", "1a", 0.9476, 0.2921, 0.4586]], "relaxed_in": "r²SCAN+U (U = 2.4 eV on Ni and 1.4 eV on Ti)", "starting_structure": "a calculated one from the Materials Project"}, "values": {"refractive_index_at_long_wavelengths": 2.26, "electronic_permittivity": 5.13, "refractive_index_at_589_nm": 2.35, "refractive_index_at_589_nm_by_polarisation": {"at 36° from a": 2.29, "at 48° from b": 2.37, "at 47° from c": 2.38}, "birefringence_at_long_wavelengths": 0.087, "birefringence_at_589_nm": 0.095, "abbe_number": 20, "onset_of_direct_absorption_at_1_per_μm_eV": 3.67, "onset_above_band_gap_eV": 0.12, "onset_of_direct_absorption_at_10_per_μm_eV": 4.3, "direct_absorption_at_589_nm_per_μm": 0, "efficiency_of_an_ideal_solar_cell_0.5_μm_thick_by_direct_absorption_percent": 0.6}, "ground_state": {"method": "r²SCAN+U", "program": "dft", "energy_above_hull_meV_per_atom": 18, "magnetic_order": "ferrimagnetic", "kind_of_order_is_decided_in_this_method": false}, "notes_on_the_results": {"notes": ["Every transition is moved up by 0.97 eV, which makes the least direct gap 3.64 eV, as in HSE06. The band gap in HSE06 is 3.56 eV, and without a phonon or the flip of a spin nothing is absorbed between the two.", "The transition across r²SCAN+U's least direct gap, at the zone-boundary point k = (0, 0, 0.5), is weak: its Kane energy 2|p|²/m is 0.01 eV, as a mean over polarisations. The first transition at that point whose mean Kane energy is 1 eV or more lies 1.16 eV higher.", "Some polarisation reaches 1 per μm at 3.66 eV, and at 3.81 eV all of them do, a spread of 0.15 eV. The first polarisation lies at 32° from a and the last at 45° from b, 68° apart.", "Up to 11 eV, the mean ε₂, smoothed by 0.1 eV, has peaks of 6.0 at 5.2 eV and 6.7 at 7.9 eV.", "The remaining notes are on the crystal's structure and ground state.", "The crystal lies 18 meV per atom above another structure of this formula, a measured one (COD 9007389) in space group R-3.", "The magnetic order is undecided, since the lowest states are too close to rank with confidence.", "The gap depends on the order: in r²SCAN+U and on the same k-points, another state, with opposed spins and no net moment, has a gap that is 0.06 eV wider."]}, "run_times": {"this_property": ["HSE06 single point with band energies (40 atoms, 16 k-points, bands at 1 k-point, spin-polarised): 3.4 min on 16 vCPUs (AMD EPYC).", "r²SCAN+U single point with independent-particle optics (40 atoms, 112 k-points, 376 bands, k·p interpolation between the k-points, spin-polarised): 8.3 min on 16 vCPUs (AMD EPYC).", "r²SCAN+U single point with independent-particle optics (40 atoms, 112 k-points, 1 k-point for the optics, 137 empty bands, spin-polarised): 10 min on 16 vCPUs (AMD EPYC).", "Together these used 5.8 vCPU-hours."]}}